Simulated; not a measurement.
{"formula": "Sc6MnAl2", "space_group": "P-62m", "property": "magnetocrystalline anisotropy and orbital moments", "method": {"name": "r²SCAN with spin–orbit coupling, in the projected form, by second variation, summed by tetrahedra", "program": "dft", "known_error": "On 20 ferromagnetic metals in our tests, given their measured structures and orders, it had the measured easy direction for 16 and the anisotropy constant within a factor of two for 10, but another order can reverse its sign. r²SCAN has no unique form for spins that can tilt. On 60 random magnets with small cells, in the DFT code but with smearing, older PAW data and coarser k-meshes, the spin–orbit part in its multicollinear form, which we trust less, differed from the projected form's by a median of 21%, and had the other sign for 6. In the projected form, second variation came within 10% of self-consistent runs for 56 of the 58 of those that had both."}, "notes": ["The anisotropy is for 0 K, and includes the dipolar energy. We haven't tested the orbital moments against measurements.", "An element's sites are numbered as they come in the structure.", "The remaining notes are on the crystal's structure and ground state.", "r²SCAN can give a metal moments that are too large, or that the real one lacks, and can choose the wrong order."], "structure": {"cell": {"a": 8.118, "c": 3.419}, "sites": [["Sc", "3f", 0.385, 0, 0], ["Sc", "3g", 0.7307, 0, 0.5], ["Mn", "1a", 0, 0, 0], ["Al", "2d", "1/3", "2/3", 0.5]], "relaxed_in": "r²SCAN", "starting_structure": "a calculated one from the Alexandria database"}, "values": {"anisotropy_constant_MJ_per_m3": 0.067, "anisotropy_energy_meV_per_magnetic_atom": 0.081, "easy_axis": "c", "direction_is_clear_of_the_k_point_error": true, "spin_magnetisation_T": 0.08, "orbital_moments_μB": {"spins along c": {"Mn": 0.012}, "spins along a": {"Mn": 0.014}}}, "ground_state": {"method": "r²SCAN", "program": "dft", "energy_above_hull_meV_per_atom": 57, "magnetic_order": "ferromagnetic"}, "notes_on_the_results": {"notes": ["Spin–orbit coupling is added to the collinear state by second variation. In r²SCAN the spin moments within atomic spheres are Sc1 −0.21, Sc2 −0.23, Mn 3.70, Al 0.05 μB.", "The easy axis is c. Spins at right angles to it, along a, cost 0.081 meV per magnetic atom more, so K = 0.067 MJ/m³, to within about 0.004 from the k-points and how they are summed.", "In meV per magnetic atom, the energy along a less that along c is made of +0.006 from spin–orbit coupling in second variation with smearing, +0.011 from removing the smearing and +0.065 from the dipolar fields between the atoms (without a sample's shape). Half the change in each element's spin–orbit energy is Sc +0.009, Mn −0.002, Al +0.000. That splits what two elements cause together equally between them, and would add up to the first part if second order were exact. The shares leave out what removing the smearing adds, so they are at best a rough guide to which element causes the anisotropy.", "Orbital moments are means over a site's atoms, projected on orthogonalised (Löwdin) atomic orbitals, in second variation, and positive where parallel to the atom's spin.", "The anisotropy field 2|K|/M would be 2.14 T and the hardness 3.69, but no field, magnetic hardness or energy product is given as a value where μ₀M is under 0.2 T.", "The dipolar part is summed over the spin density of the run without spin–orbit coupling. It leaves out each atom's field on itself, taking an atom to be all the points that lie nearest to it. With touching spheres as the atoms, it would be +0.060 meV per magnetic atom, in place of +0.065.", "In its projected form, r²SCAN sees the spin density only along the direction that is being tested, so a tilt of the spins away from that direction has no exchange field.", "The finest k-mesh has 2,200 points. The directions' energies are summed on it by tetrahedra, which have no smearing but converge more slowly with the k-mesh. The density, the spin and orbital moments and the elements' shares have a Gaussian smearing of 0.1 eV. The PAW data and the cutoff, of 528 eV, are the defaults of the DFT code."]}, "run_times": {"this_property": ["r²SCAN single point (9 atoms, 275 k-points, spin-polarised): 53 s on 4 vCPUs (Intel Xeon).", "NumPy and SciPy, dipolar sum over the spin density: 7 s on 4 vCPUs (Intel Xeon).", "r²SCAN single point with force-theorem magnetic anisotropy, continued from the converged state (9 atoms, 275 k-points, 2,200-point k-mesh for the non-self-consistent bands, spin-polarised): 5.0 min on 4 vCPUs (Intel Xeon).", "Together these used 24 vCPU-minutes."]}}